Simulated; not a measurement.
{"formula": "Cs2VBr4Cl2", "space_group": "Fmmm", "property": "Bader charges", "method": {"name": "r²SCAN+U+rVV10 (U = 1 eV on V), with Bader's analysis of the density", "program": "our DFT code", "known_error": "In our tests on over 100 crystals, our DFT code's and VASP's mean charges of an element differed by 0.01 e in the median, and by about 0.3 e at most, in perchlorates, where our DFT code's match a calculation with all the electrons."}, "notes": ["A Bader charge is not an oxidation state: in a salt it's usually smaller, and in an alloy it also counts how the atoms share the space.", "Our own script averages the atoms' charges, and gives any maximum of the density on a bond between two like atoms of a non-metal or metalloid to those atoms.", "The remaining notes are on the crystal's structure and ground state.", "In our tests on five chlorides and bromides, the gap in r²SCAN with a U was up to 1.5 eV too narrow.", "r²SCAN+U+rVV10 can choose the wrong magnetic order, or give one to a crystal that really has none.", "A U can give moments to a compound with one d electron that really has none, as it does the metal SrVO₃, and VO₂, whose ions really pair.", "With a U, an order of the d orbitals can distort a crystal far more than it really does."], "caution": "The crystal's structure or ground state is in some doubt; see the notes after the results.", "values": {"mean_charges_e": {"Cs": 0.86, "V": 1.83, "Br": -0.58, "Cl": -0.62}, "mean_basin_volumes_Å3": {"Cs": 35.6, "V": 9.0, "Br": 35.6, "Cl": 30.8}}, "structure": {"cell": {"a": 10.392, "b": 10.421, "c": 10.525}, "sites": [["Cs", "8f", 0.25, 0.25, 0.25], ["V", "4a", 0, 0, 0], ["Br", "8g", 0.24, 0, 0], ["Br", "8i", 0, 0, 0.2386], ["Cl", "8h", 0, 0.2209, 0]], "relaxed_in": "r²SCAN+U+rVV10 (U = 1 eV on V)", "starting_structure": "a calculated one from the Alexandria database"}, "ground_state": {"method": "r²SCAN+U+rVV10", "program": "our DFT code", "energy_above_hull_meV_per_atom": 11, "magnetic_order": "ferromagnetic", "kind_of_order_is_decided_in_this_method": false}, "notes_on_the_results": {"notes": ["The remaining notes are on the crystal's structure and ground state.", "The crystal's structure is within 0.1 Å of space group I4/mmm.", "The crystal's relaxation began in space group I4/mmm with 9 atoms in the primitive cell, and didn't keep that symmetry.", "The magnetic order is undecided, since the lowest states are too close to rank with confidence. The spins lie 7.4 Å or more apart and hardly couple, so they would be paramagnetic at all but the lowest temperatures.", "The gap depends on the order: in r²SCAN+U+rVV10 and on the same k-points, another state, with opposed spins and no net moment, has a gap that is 0.13 eV wider."]}, "run_times": {"this_property": ["Our DFT code, r²SCAN+U+rVV10 single point with Bader charges (9 atoms, 128 k-points, spin-polarised): 46 s on 16 vCPUs (Intel Xeon)."]}}